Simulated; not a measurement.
{"step": "Rh(CH2CHCH2)(CO)2* → Rh(CH2CHCH2)(CO)* + CO*", "covered_by": "O*, 8 in the cell, or 7.5 a nm²", "face": "Rh(211)", "about": "Part of a network of reactions for the thermal atomic layer deposition of Rh on itself. The slab was cut from the crystal at rev-vdW-DF2's lattice (a = 3.811 Å), and is 8.4 Å thick, with its lowest 50% of atoms held. It has (111) terraces three atoms wide, between (100) steps. In rev-vdW-DF2's tests of this slab with Cl, CO and an adatom, a finer k-mesh than the energies' moved an energy of adsorption by up to 0.02 eV (1.3%), a wider cell (where the site was the same) by 0.006 eV (0.4%), and more held layers by 0.03 eV (1.7%), where the percentages are of those energies' mean size. The clean slab has no moment in rev-vdW-DF2, but r²SCAN+rVV10 has a magnetic state that is 2 meV an atom lower, which isn't used.", "method": "Plane-wave PAW DFT in our DFT code. rev-vdW-DF2 made the structures and vibrations, from starts that learned potentials proposed, and r²SCAN+rVV10, optB88-vdW and RPBE are single points on those structures. optB88-vdW is close kin to rev-vdW-DF2, so their agreement shows little. RPBE has no dispersion, so it binds large fragments too weakly, to the slab and to each other. A star marks what is adsorbed. Energies are electronic, with no zero-point energy unless they say so. PET-MAD ran with D3 dispersion. The slab is Rh72, with its lowest 36 atoms held, in a cell of 1.07 nm² by 25 Å, with a dipole correction. Its k-mesh is 2×2 shifted for structures and 3×3 for energies, which are extrapolated from a Gaussian smearing of 0.2 eV. Each energy had a search for lower electronic states. rev-vdW-DF2's also tested for a magnet, and the other methods have spin only where it found one. In a bond or a structure the slab's atoms are marked (s) and the layer's (l), and z is from the slab's highest atom under the layer alone. Atoms count as bonded within 1.22 times the sum of their covalent radii plus 0.1 Å, and hollows of different stacking aren't told apart. Wavenumbers are with the slab held still, so by the reduced mass the stretch of a bond to one of its atoms is too low, by up to about half where that atom is much the lighter. The layer is held still too, so the stretch of a heavy atom's bond to one of its light atoms can be several times too low. The layer's copies are spectators, and whatever the equation names is added to them. Every structure has that same count, which stay whole on the slab but are arranged anew, and its energy is taken against the layer alone, as its own search arranged it, which needn't be the lowest way. What is added can squeeze the spectators into the rest of a small cell, which can cost more than on a wide face at this coverage. Only a metal atom that is added, bare or in a complex, may bond to spectators, and not if one of its ligands is their like. Any other bond to one counts as another species, and so as another step. Whether such a layer would form, or last at a process's temperature, isn't tested here. Each reactant and product is at its lowest found, in a cell of its own with the whole layer. But Rh(CH2CHCH2)(CO)2* was sought by landing the free molecule, so a lower form may lie behind a barrier. A path may pass through such a form, and the values still count from the given one.", "the_layer_alone_in_rev-vdW-DF2": {"copies_by_their_bonds": {"O to 3 Rh": 8}}, "search": "The learned potential PET-MAD began 18 scans and 40 guesses with the bonds half made, tried tops in 80 further arrangements of the spectators, and refined the lowest. DFT tried 3 of its lowest paths, and a lower one may exist. Moves between sites, of the spectators too, are taken to be faster than the step.", "known_errors": ["Against 15 barriers of small molecules on Ru, Rh, Ir and NiAl, derived from measurements (three are those of functionals that match molecular beams, one of them RPBE), the mean absolute error was 0.41 eV (46% of the mean size) in rev-vdW-DF2, 0.50 (55%) in r²SCAN+rVV10, 0.35 (39%) in optB88-vdW and 0.16 (18%) in RPBE. On average rev-vdW-DF2 put the 7 from the gas 0.56 eV (77%) too low, the 5 splittings on the surface 0.29 eV (31%) too low and the 3 recombinations 0.28 eV (22%) too high. In rev-vdW-DF2, 29 differences between them of over 0.2 eV (0.87 on average) were 58% off, and 86% had the right sign. So rev-vdW-DF2 missed our pass mark (0.2 eV and 25%, with differences under 50% off and 85% right in sign). RPBE met it. Trends between faces are barely tested. No measured case had a halogen, a precursor or a large ligand, or was on Mo or a silicide.", "In all 26 whole reactions that were checked against tabulated enthalpies (of metal halides, carbonyls and RuO₄), all four methods put the way from the gaseous precursor to the film too far uphill, by a mean 1.6 to 1.9 eV a molecule (47% to 57% of the mean size). Their spread doesn't show this error, and how it's shared among the steps is unknown.", "That check is of clean faces. Among spectators only two values were checked, water's binding among O on Ru and CO's barrier to burning among O on Rh (with 0.44 of a layer, against the measured 0.5), and the mean absolute error was 0.18 eV (20% of the mean size) in rev-vdW-DF2, 0.33 (37%) in r²SCAN+rVV10, 0.18 (21%) in optB88-vdW and 0.27 (30%) in RPBE. These are too few for a pass.", "A lower arrangement may exist. A fragment that is no step's reactant has seldom had such a start.", "Of 161 random states and tops on covered faces, a search twice as long from another seed found one lower by over 0.1 eV for 29 (18%), by 1.12 eV at most, and only a higher one for 25. It found one for 1 of the 2 that had none.", "In 14 random cases with no spin in the narrower cells, VASP's r²SCAN+rVV10 gave the saddles' heights over their two ends within 0.008 eV of this program's on average (1.0% of their mean size), and 0.04 eV at worst."], "outcome": "The top is a saddle that was converged on DFT's forces, with a negative curvature along its mode. DFT relaxations from its two sides gave the structures before and after it. Those could stop at 0.05 eV/Å, so either may be a shelf and no true minimum.", "top_above_the_reactants_eV": {"covered": {"rev-vdW-DF2": 0.33, "r²SCAN+rVV10": 0.42, "optB88-vdW": 0.3, "RPBE": 0.23, "range": "0.19 eV, 59% of their mean size (0.12 eV without RPBE)"}, "clean": {"rev-vdW-DF2": 0.11, "r²SCAN+rVV10": 0.13, "optB88-vdW": 0.06, "RPBE": 0.05}}, "top_above_the_free_molecule_eV": {"covered": {"rev-vdW-DF2": -2.12, "r²SCAN+rVV10": -2.59, "optB88-vdW": -1.99, "RPBE": 0.03, "range": "2.62 eV, 156% of their mean size (0.60 eV without RPBE)", "signs": "too near zero to tell"}, "clean": {"rev-vdW-DF2": -4.19, "r²SCAN+rVV10": -4.77, "optB88-vdW": -4.11, "RPBE": -2.25}}, "rise_of_the_top_from_the_clean_face_eV": {"rev-vdW-DF2": 2.07, "r²SCAN+rVV10": 2.19, "optB88-vdW": 2.11, "RPBE": 2.28, "range": "0.21 eV, 10% of their mean size (0.12 eV without RPBE)", "signs": "agree"}, "entrance": "PET-MAD pressed the molecule through the layer onto the slab and lifted it off in several ways, and DFT relaxed only the highest point of the lowest one or two, with the height of its centre held and springs that keep its bonds from stretching far, which can raise it. A point whose layer then moved by over 0.8 Å is passed over, so the easiest way in may be lower. It lay 3.2 Å from the slab, and at -0.37 eV against the free molecule in rev-vdW-DF2. So no clear barrier over the gas was seen, but the potential may hide one further in.", "rates": {"about": "By transition-state theory, at kT/h over the highest in free energy of the top and the two sides, with no tunnelling, diffusion or count of equivalent paths. Where two fragments meet, a constant is per site, and is to be multiplied by both coverages. The adsorbate's atoms vibrate harmonically on a rigid slab, with imaginary modes and those under 50 cm⁻¹ raised to that, which understates the entropy of what is loosely bound. They leave out the layer's own vibrations and the entropy of its arrangements. The products apart have no energy here, so no rise to them is counted.", "°C": [200, 300, 400], "forward": {"rev-vdW-DF2_zero_point_change_to_the_top_eV": -0.04, "rev-vdW-DF2_prefactor_over_the_top_at_300_°C_per_s": "2.2e+13", "log10_rate_constant_per_s": {"rev-vdW-DF2": [10.3, 10.8, 11.3], "r²SCAN+rVV10": [9.3, 10.0, 10.6], "optB88-vdW": [10.5, 11.0, 11.4], "RPBE": [11.3, 11.7, 12.0], "range": [2.0, 1.7, 1.4], "range_without_RPBE": [1.2, 1.0, 0.8]}}, "from_the_gas": {"about": "Of an ideal gas that is trapped at every collision, and then either leaves or takes this step, on 15 sites a nm². It assumes a free way to where the path begins, which may be a ready hole in the layer, so the real chance may be orders of magnitude lower.", "collisions_per_site_and_s_at_10_Pa": [5700.0, 5200.0, 4800.0], "log10_chance_per_collision_if_the_way_in_is_free": {"rev-vdW-DF2": [0.0, 0.0, 0.0], "r²SCAN+rVV10": [0.0, 0.0, 0.0], "optB88-vdW": [0.0, 0.0, 0.0], "RPBE": [-6.9, -6.7, -6.5], "range": [6.9, 6.7, 6.5], "range_without_RPBE": [0.0, 0.0, 0.0]}}}, "in_rev-vdW-DF2": {"apart": {"Rh(CH2CHCH2)(CO)2*": "Rh to 5 Rh; C to 2 Rh; C to 1 Rh (×2)", "CO*": "C to 2 Rh"}, "along_the_path": {"before": {"eV_against_the_top_on_the_structures_mesh": -0.18, "parting_Rh1–C12_Å": 1.98, "bonded": "Rh to 5 Rh; C to 1 Rh (×4)"}, "top": {"eV_against_the_top_on_the_structures_mesh": 0.0, "parting_Rh1–C12_Å": 2.5, "bonded": "Rh to 5 Rh; C to 1 Rh (×4)"}, "after": {"eV_against_the_top_on_the_structures_mesh": -0.18, "parting_Rh1–C12_Å": 3.23, "bonded": "Rh to 5 Rh; C to 1 Rh (×3); C to 2 Rh"}}, "at_the_top": {"bonds_to_the_slab_Å": {"Rh1–Rh(s)": [2.6, 2.6, 2.62, 2.69, 2.72], "C2–Rh(s)": [2.12], "C5–Rh(s)": [2.31], "C10–Rh(s)": [2.06], "C12–Rh(s)": [1.88]}, "own_bonds_Å": {"C2–C5": 1.45, "Rh1–C7": 2.12, "C5–C7": 1.45, "Rh1–C10": 1.97, "C10–O11": 1.17, "Rh1–C12": 2.5, "C12–O13": 1.16}, "bader_charge_e": -0.04, "bader_charges_e": {"Rh1": 0.25, "C2": -0.1, "C5": -0.07, "C7": -0.09, "C10": 0.86, "O11": -1.06, "C12": 0.92, "O13": -1.06}, "work_function_eV": {"the_layer_alone": 5.71, "with_it": 5.64}, "wavenumbers_cm-1": "129i 63 74 87 93 106 132 148 178 206 227 279 319 370 396 412 416 426 459 540 656 722 915 933 953 1000 1030 1158 1198 1336 1410 1421 1852 1944 2951 2973 3027 3052 3064", "to_the_nearest_spectators_Å": ["H3–O(l) 2.37", "C2–O(l) 2.75", "O11–O(l) 2.86"], "structure_Å": "Rh1 0.00 0.00 0.63; C2 1.78 -3.36 1.84; H3 2.78 -2.91 1.82; H4 1.71 -4.28 2.44; C5 0.69 -2.43 2.04; H6 -0.21 -2.82 2.52; C7 0.96 -1.02 2.22; H8 2.02 -0.75 2.22; H9 0.38 -0.54 3.03; C10 1.06 1.54 1.25; O11 1.34 2.05 2.26; C12 -2.30 0.56 1.43; O13 -2.27 1.25 2.37; Rh(s) -1.11 0.90 -1.68; Rh(s) 0.93 -0.79 -1.66; Rh(s) 1.33 1.73 -0.79; Rh(s) -0.32 -2.51 -0.04; Rh(s) -2.54 -0.66 0.02; Rh(s) 1.64 -4.20 -0.10; O(l) 3.63 -1.57 0.06; O(l) 2.03 -5.91 0.82; O(l) 3.05 4.02 1.09"}}, "notes": ["Rh(CH2CHCH2)(CO)2* is bound differently on the clean face (Rh to 5 Rh; C to 2 Rh; H to 1 Rh; C to 1 Rh (×3)), so the two faces' values are of unlike states."], "run_times": ["a search for a fragment's layers with the learned potential PET-MAD (97 atoms): 5,657 s on 16 vCPUs (AMD EPYC).", "anneals by molecular dynamics, and relaxations with a learned potential, and not DFT (80 atoms): 47 s on one shared H100.", "relaxations with a learned potential, and not DFT (80 atoms): 1 s on one shared H100.", "rev-vdW-DF2 relaxation of a slab in our DFT code, 5 runs (80 atoms): 65 to 134 s each on 16 vCPUs (AMD EPYC).", "rev-vdW-DF2 single point on a slab in our DFT code, with a search for lower electronic states, 3 runs (80 to 93 atoms): 40 to 1,183 s each on 16 vCPUs (AMD EPYC, Intel Xeon).", "a search for a fragment's poses with the learned potential PET-MAD (85 atoms): 1,250 s on 16 vCPUs (AMD EPYC).", "a search for a step's saddles with the learned potential PET-MAD, 2 runs (85 to 93 atoms): 529 to 1,907 s each on 16 vCPUs (AMD EPYC).", "a search for a fragment's poses among spectators with the learned potential PET-MAD (93 atoms): 792 s on 16 vCPUs (AMD EPYC).", "rev-vdW-DF2 search for a saddle and its ends in our DFT code, with the learned potential PET-MAD choosing the steps (93 atoms): 2,725 s on 16 vCPUs (Intel Xeon).", "r²SCAN+rVV10 single point on a slab in our DFT code, with a search for lower electronic states, 2 runs (80 to 93 atoms): 245 to 326 s each on 16 vCPUs (AMD EPYC, Intel Xeon).", "optB88-vdW single point on a slab in our DFT code, with a search for lower electronic states, 2 runs (80 to 93 atoms): 71 to 72 s each on 16 vCPUs (AMD EPYC).", "RPBE single point on a slab in our DFT code, with a search for lower electronic states, 2 runs (80 to 93 atoms): 46 to 117 s each on 16 vCPUs (AMD EPYC, Intel Xeon).", "rev-vdW-DF2 force constants of an adsorbate by finite differences in our DFT code, 3 runs (93 atoms): 457 to 1,082 s each on 16 vCPUs (AMD EPYC, Intel Xeon)."]}